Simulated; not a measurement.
{"property": "how strain changes a hop's barrier", "host": "wurtzite ZnO", "formula": "ZnO", "defect": "Li on a site of Zn paired with a vacancy of Zn", "symbol": "Li_Zn–v_Zn", "method": "Plane-wave PAW DFT, in a supercell of 140 sites with one k-point away from Γ, Gaussian smearing of 0.01 eV and no symmetry, at 0 K and without vibrations, dispersion or spin–orbit coupling. The starts are the lowest form and the highest saddle of the lowest path for long-range travel that a search with elastic bands had found in r²SCAN, without strain and with an older build. That path keeps the vacancy within 4.6 Å of the guest. r²SCAN relaxed the atoms to 0.005 eV/Å without strain, and to 0.01 at each strain of the series. The saddle, to twice those forces, came from a minimum-mode search that tested its curvature and order once but not its ends, and was mostly followed by relaxations across that mode and our own Newton steps along it. HSE06 and PBEsol each moved the atoms again, without strain. Each method has its own lattice and elastic constants, and its cutoff's middle is 570 eV in r²SCAN, 510 eV in HSE06 and 510 eV in PBEsol. Each relaxed cell was searched for lower electronic states. A strained one starts from the unstrained structure and magnetic order, so another form may come lower under strain. Dipoles come from the stress less the perfect supercell's, averaged over the defect's own symmetry. Charged formation energies have Kumagai and Oba's correction, with r²SCAN's static permittivity and its slope in the strain. Their dipoles take the band edge's own slope, in place of the program's estimated offset. A barrier is a plain difference of energies.", "known_error": "This kind missed its check against measurements. The main methods missed five measured migration volumes, all small, by 93% of their mean size on average. Only one was in a host with a gap, germanium, where r²SCAN has the right sign but over twice the size. No saddle's anisotropy was checked. A migration volume can depend on the supercell's size, mostly in oxides and Ge. In r²SCAN a larger supercell changed 13 of 77 migration volumes by over 10% and 0.5 Å³, with a median of 19% among those. Ten of them were among the 32 in oxides, and two among the five in Ge.", "definitions": "Strain and stress are positive in tension. The conventional cell's a lies along x and its b in the plane of x and y, and tensors are listed as xx, yy, zz, yz, xz and xy. The elastic dipole is minus the formation energy's slope in the strain, with the atoms' chemical potentials fixed. The relaxation volume is that energy's slope in the pressure, where 1 Å³ is 6.24 meV/GPa. It's the crystal's change of volume at a fixed number of sites. An atom's listed neighbours are only its nearest, and may leave out bonds that are over about a tenth longer. So these volumes and the series leave out the new site that a vacancy's atom may take elsewhere, which its formation volume and enthalpy would include. A charged defect's values depend on where its electrons go, and have the Fermi level tied to the valence band's top unless they name the conduction band. Where a strain splits either edge, dipoles and slopes take its mean. The barrier is the saddle's energy over the lowest form's, which needn't lie beside it, and leaves out the defect's formation. The migration dipole is the saddle's less the mean over the lowest form's orientations, and a positive migration volume means that pressure raises the barrier. Under biaxial strain the crystal is a film on the named plane with a free face, and under uniaxial stress a bar along the named direction with free sides, both by linear elasticity. Slopes are for the printed orientation under each equivalent plane or direction. The series takes at each sign the one that lowers the energy most, as if the defect could turn, and does so for the form and the saddle separately, so it gives the easiest copy of this hop, which needn't be enough for long-range travel. The barrier's slopes hold only while a strain splits the lowest form's orientations by less than kT.", "notes": ["The guest and the vacancy have formal charges of one sign, so the pair may not stay together.", "Another saddle on the path lay within 0.15 eV of this one, and could become the highest under strain.", "Another form lay within 0.15 eV of the lowest, and could fall below it under strain.", "Another path's top lay within 0.15 eV of this saddle, and could come lower under strain.", "At the charge -3: In the search this pair lay above its separated parts at every Fermi level, so it isn't bound, and would last only while they can't move.", "This charge needn't be the stable one at a given Fermi level.", "Without strain, one such path runs only within one plane, or any equivalent one, and the search found none as low that spreads further.", "In r²SCAN the correction for the charge's images gives +4 Å³ of the relaxation volume of the lowest form, which is less sure for that.", "In r²SCAN a first try at the saddle didn't finish, so its limits on the forces are 2.5 times the usual ones.", "In r²SCAN the correction for the charge's images gives +4 Å³ of the relaxation volume of the saddle, which is less sure for that.", "At a uniaxial strain of +1% in r²SCAN, the saddle may have changed its form, as an atom moved 0.42 Å."], "host_crystal": {"space_group": "P6_3mc", "a_b_c_Å": {"r²SCAN": [3.236, 3.236, 5.211], "HSE06": [3.249, 3.249, 5.221], "PBEsol": [3.23, 3.23, 5.213]}, "volume_per_atom_Å3": {"r²SCAN": 11.81, "HSE06": 11.94, "PBEsol": 11.77}, "bulk_modulus_GPa": {"r²SCAN": 150, "HSE06": 145, "PBEsol": 145}, "elastic_constants_in_r²SCAN_GPa": {"C11": 210, "C12": 130, "C13": 113, "C33": 222, "C44": 38, "C66": 40}, "band_gap_eV": {"r²SCAN": 1.26, "HSE06": 2.52, "PBEsol": 0.72}, "gap_under_pressure_meV_per_GPa": {"r²SCAN": 10.3, "HSE06": 16.1, "PBEsol": 9.9}}, "lowest_form": {"charge": -3, "net_spin_μB": 0, "structure_in_r²SCAN": {"point_group_within_0.1_Å": "m", "in_words": "One Li has 4 O at 1.96 to 1.99 Å, and lies on a site of Zn, which in the perfect crystal has 4 neighbours at a mean 1.97 Å. A site of Zn, which in the perfect crystal has 4 neighbours at a mean 1.97 Å, is empty, with 3 O at 2.16 to 2.19 Å and 1 O at 2.38 Å from its middle. The host's other largest moves are O by 0.40 Å.", "nearest_atoms_Å": ["Li -1.62 -0.94 1.31", "O -0.02 -1.89 0.69", "O -1.65 0.93 0.69", "O -1.63 -0.94 3.29", "O -3.25 -1.88 0.68", "O 3.39 1.97 -1.99", "O -0.19 1.96 -1.99", "O 1.59 -1.15 -2.00", "O 1.63 0.94 1.06"]}, "Bader_charges_and_volumes_in_r²SCAN": "Li +0.89 e and 3.0 Å³; the perfect host's O -1.29 e and 13.1 Å³; the perfect host's Zn +1.29 e and 10.5 Å³", "elastic_dipole_eV": {"r²SCAN": [-1.9, -2.0, -1.8, -0.1, -0.1, 0.1], "HSE06": [0.7, 0.6, 1.2, -0.1, -0.1, 0.1], "PBEsol": [-1.8, -1.8, -1.3, 0.0, -0.1, 0.1]}, "relaxation_volume_Å3": {"r²SCAN": -2.0, "HSE06": 1.0, "PBEsol": -1.8}, "relaxation_volume_with_the_Fermi_level_at_the_conduction_band_Å3": {"r²SCAN": -6.9, "HSE06": -6.8, "PBEsol": -6.6}}, "saddle": {"charge": -3, "net_spin_μB": 0, "structure_in_r²SCAN": {"point_group_within_0.1_Å": "1", "in_words": "One Li has 4 O at 1.91 to 1.98 Å and 1 Zn at 2.56 Å, and lies 0.22 Å from a site of Zn, which in the perfect crystal has 4 neighbours at a mean 1.97 Å. One Zn lies between the sites, with 3 O at 1.85 to 2.13 Å and 1 Li at 2.56 Å. A site of Zn, which in the perfect crystal has 4 neighbours at a mean 1.97 Å, is empty, with 4 O at 2.01 to 2.18 Å from its middle. A site of Zn, which in the perfect crystal has 4 neighbours at a mean 1.97 Å, is empty, with 4 O at 1.94 to 2.14 Å from its middle.", "nearest_atoms_Å": ["Li 0.69 -0.45 1.96", "Zn -0.30 0.32 -0.27", "O 0.76 -0.47 -1.56", "O 0.64 -0.43 3.87", "O -0.92 -1.13 1.16", "O -1.07 2.29 -1.37", "O 0.50 1.35 1.23", "O 2.27 -1.36 1.18", "O -2.67 -0.29 -1.44", "O 2.38 2.49 -1.49", "O -1.00 -3.41 -1.52"]}, "Bader_charges_and_volumes_in_r²SCAN": "Li +0.89 e and 2.9 Å³; Zn +1.30 e and 10.9 Å³", "elastic_dipole_eV": {"r²SCAN": [-4.1, -9.0, -4.7, 1.6, -0.7, -2.7], "HSE06": [-0.3, -6.0, -0.8, 2.0, -0.5, -2.6], "PBEsol": [-4.0, -8.7, -4.4, 1.6, -0.8, -2.6]}, "relaxation_volume_Å3": {"r²SCAN": -6.3, "HSE06": -2.6, "PBEsol": -6.3}, "relaxation_volume_with_the_Fermi_level_at_the_conduction_band_Å3": {"r²SCAN": -11.2, "HSE06": -10.3, "PBEsol": -11.0}}, "hop": {"largest_moves_between_its_ends": "Zn by (1.5, 2.7, 0.0) Å", "barrier_eV": {"r²SCAN": 1.05, "HSE06": 1.13, "PBEsol": 1.02}, "migration_dipole_eV": {"r²SCAN": [-2.2, -7.1, -2.9, 1.6, -0.7, -2.7], "HSE06": [-1.0, -6.7, -2.1, 2.0, -0.5, -2.6], "PBEsol": [-2.2, -6.9, -3.0, 1.6, -0.8, -2.6]}, "migration_volume_Å3": {"r²SCAN": -4.3, "HSE06": -3.6, "PBEsol": -4.5}, "slopes_of_the_barrier": {"meV_per_%_of_biaxial_strain": {"(0 0 1)": {"r²SCAN": 63, "HSE06": 57, "PBEsol": 61}}, "meV_per_%_of_strain_under_uniaxial_stress": {"[1 0 0]": {"r²SCAN": -19, "HSE06": -24, "PBEsol": -18}, "[1 1 0]": {"r²SCAN": 69, "HSE06": 68, "PBEsol": 66}, "[0 1 0]": {"r²SCAN": 1, "HSE06": 4, "PBEsol": 0}}}, "classical_rates_with_an_assumed_prefactor_of_1e13_per_s": {"at_400_°C": {"log10_of_hops_per_s": {"r²SCAN": 5.2, "HSE06": 4.5, "PBEsol": 5.4}, "factor_at_1_GPa_of_pressure": {"r²SCAN": 1.6, "HSE06": 1.5, "PBEsol": 1.6}, "range_of_the_methods_in_decades": 0.8}}}, "agreement_of_the_methods": "Each of the defect's volumes and slopes has 3 methods. Of the 8 that aren't close to zero, they differ on the sign of 1 (the volume of the lowest form), and their range is a median 15% of the largest size.", "series_in_r²SCAN": {"hydrostatic_pressure": {"volume_change_%": [-1.5, 0.0, 1.5], "pressure_GPa": [2.33, 0.0, -2.17], "lowest_form": {"mean_distance_from_Li_to_its_4_nearest_O_Å": [1.95, 1.972, 1.994], "mean_distance_from_an_empty_site_of_Zn_to_its_neighbours_Å": [2.181, 2.229, 2.275]}, "saddle": {"mean_distance_from_Li_to_its_4_nearest_O_Å": [1.924, 1.941, 1.957], "mean_distance_from_an_empty_site_of_Zn_to_its_neighbours_less_any_that_has_left_its_site_Å": [2.042, 2.073, 2.107]}, "barrier_eV": [0.98, 1.046, 1.101]}, "biaxial_strain_on_(0 0 1)": {"strain_%": [-2.0, -1.0, 0.0, 1.0, 2.0], "stress_GPa": [-4.6, -2.27, 0.0, 2.19, 4.27], "volume_change_per_unit_strain": 0.98, "lowest_form": {"mean_distance_from_Li_to_its_4_nearest_O_Å": [1.944, 1.957, 1.972, 1.987, 2.004], "mean_distance_from_an_empty_site_of_Zn_to_its_neighbours_Å": [2.151, 2.188, 2.229, 2.269, 2.302]}, "saddle": {"mean_distance_from_Li_to_its_4_nearest_O_Å": [1.921, 1.931, 1.941, 1.952, 1.964], "mean_distance_from_an_empty_site_of_Zn_to_its_neighbours_less_any_that_has_left_its_site_Å": [2.029, 2.049, 2.073, 2.099, 2.123]}, "barrier_eV": [0.925, 0.984, 1.046, 1.11, 1.171]}, "uniaxial_stress_along_[1 0 0]_unless_another_is_named": {"strain_%": [-1.0, 0.0, 1.0], "stress_GPa": [-1.21, 0.0, 1.18], "volume_change_per_unit_strain": 0.26, "lowest_form": {"direction": ["[0 1 0]", null, "[1 0 0]"], "mean_distance_from_Li_to_its_4_nearest_O_Å": [1.968, 1.972, 1.976], "mean_distance_from_an_empty_site_of_Zn_to_its_neighbours_Å": [2.218, 2.229, 2.242]}, "saddle": {"direction": ["[1 1 0]", null, "[1 0 0]"], "mean_distance_from_Li_to_its_4_nearest_O_Å": [1.94, 1.941, 1.945], "mean_distance_from_an_empty_site_of_Zn_to_its_neighbours_less_any_that_has_left_its_site_Å": [2.065, 2.073, 2.078]}, "barrier_eV": [0.979, 1.046, 1.043]}}, "run_times": ["r²SCAN relaxation and search for lower states of the perfect supercell, in the DFT code (140 atoms): 112 s on 8 vCPUs (AMD EPYC).", "r²SCAN relaxation and search for lower states, in the DFT code (139 atoms): 192 s on 8 vCPUs (Intel Xeon).", "r²SCAN relaxations and searches for lower states under strain of the perfect supercell, in the DFT code, 5 runs (140 atoms): 156 to 310 s each on 8 vCPUs (AMD EPYC).", "r²SCAN relaxations and searches for lower states under strain, in the DFT code (139 atoms): 1,381 s on 8 vCPUs (Intel Xeon).", "r²SCAN saddle search and search for lower states, in the DFT code, 2 runs (139 atoms): 593 to 1,014 s each on 8 vCPUs (Intel Xeon).", "r²SCAN saddle searches and searches for lower states under strain, in the DFT code (139 atoms): 1,894 s on 8 vCPUs (Intel Xeon).", "HSE06 relaxation and search for lower states of the perfect supercell, in the DFT code (140 atoms): 24 s on one H200.", "HSE06 relaxation and search for lower states, in the DFT code (139 atoms): 27 s on one H100.", "HSE06 saddle search and search for lower states, in the DFT code (139 atoms): 56 s on one H100.", "PBEsol relaxation and search for lower states of the perfect supercell, in the DFT code (140 atoms): 54 s on 8 vCPUs (AMD EPYC).", "PBEsol relaxation and search for lower states, in the DFT code (139 atoms): 92 s on 8 vCPUs (Intel Xeon).", "PBEsol saddle search and search for lower states, in the DFT code (139 atoms): 177 s on 8 vCPUs (Intel Xeon)."]}